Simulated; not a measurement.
{"formula": "Ca3Al2O6", "space_group": "I4/mmm", "property": "point defect", "of": {"defect": "interstitial O"}, "method": {"name": "HSE06 supercell at one k-point, with the atoms held where r²SCAN left them after a search in PBEsol, and corrected for its size", "program": "VASP 6.6.1, with our DFT code for the band gap and the permittivities, and pydefect 0.10.1 for the correction", "known_error": "This sort of defect wasn't checked systematically, but donors' levels deeper than 0.1 eV were 0.3 eV from measured ones on average, and anion vacancies' 0.5 eV; it binds localised holes less deeply than our study in r²SCAN, by up to 2 eV in the widest gaps."}, "notes": ["Charges from 0 to −2 were calculated, in a supercell of 99 atoms whose images lie 11.0 Å apart. There, at one mean-value k-point, away from Γ, VASP relaxed nine defect structures with PBEsol, and then, with r²SCAN, the best at each charge that the defect held. A relaxation stops, often at its first step in the second functional, once it is predicted to gain under 4 meV more in the first or 8 meV in the second, and that gain is counted. One that runs out of steps may have up to 50 meV left. The size correction (after Kumagai and Oba) uses a static permittivity of 12.1 to 17.3 by axis.", "Only its likeliest places were calculated, so a lower one may have been missed. Only the nearest neighbours are listed, so longer bonds may be left out.", "The remaining notes are on the crystal's structure and ground state.", "The gap in r²SCAN is typically 20 to 30% too narrow, by our tests."], "caution": "Some of these results are doubtful; see the notes after them.", "structure": {"cell": {"a": 3.655, "c": 18.892}, "sites": [["Ca", "2a", 0, 0, 0], ["Ca", "4e", 0, 0, 0.1829], ["Al", "4e", 0, 0, 0.3975], ["O", "4e", 0, 0, 0.3031], ["O", "8g", 0, 0.5, 0.0832]], "relaxed_in": "r²SCAN", "starting_structure": "a calculated one from the Open Quantum Materials Database"}, "values": {"host_band_gap_eV": 4.21, "stable_charges": null, "transition_levels": [{"charges": "0/-1", "above_valence_band_eV": null, "below_conduction_band_eV": null}, {"charges": "-1/-2", "above_valence_band_eV": null, "below_conduction_band_eV": null}]}, "ground_state": {"method": "r²SCAN", "program": "our DFT code", "energy_above_hull_meV_per_atom": 42, "magnetic_order": "none"}, "notes_on_the_results": {"notes": ["VASP then ran HSE06 on two of the defect's structures and on the perfect cell, with the atoms held. Those are the states that were stable in r²SCAN or might become so, and the hybrid hasn't tested any other charge. The valence-band top is the perfect cell's highest level, moved by r²SCAN's step from its k-point to the true top, and the gap of 4.2 eV is HSE06's by our DFT code.", "As the Fermi level rises through the gap, the defect's charge seems to go from 0 to −1, then −2. (0/−1) isn't settled: at a charge of 0, a further hole may well be held like the one before it, but this method can't show by how much. (−1/−2) isn't settled: at a charge of −1, the study in r²SCAN, with self-interaction taken out, traps its hole, and the hybrid binds it less than that study does, and by under 0.6 eV if at all, on a structure from that study. It isn't known whether the defect can turn positive.", "Counting from the valence-band top, the study from r²SCAN's energies, in the same gap, has (0/−1) not settled; (−1/−2) at 0.90 eV. That study's energy at a charge of −1 isn't plain r²SCAN's, whose self-interaction tends to spread a carrier. The trapped hole's energy is taken from its orbital, as calculated in the same structure without that carrier.", "At a charge of −2, it has 2 Al at 1.80 Å and 4 Ca at 2.45 Å.", "With self-interaction taken out, the study in r²SCAN traps a hole 0.90 eV from the valence-band top, at a charge of −1. Methods can differ by half an eV or more on such a carrier, even on one structure.", "These further numbers aren't settled. A state at a charge of −1 isn't counted, since a carrier is bound less than in r²SCAN with its self-interaction taken out. If it is counted, then by HSE06's own states, at −1 and −2, (−1/−2) lies 0.32 eV above the valence-band top.", "HSE06 often makes so wide a gap too narrow, by a few tenths of an eV or, in the widest, by over 2 eV, so levels may lie further from one edge or both than is given, and one just inside the true gap may be missed."]}, "run_times": {"this_property": ["Our DFT code, r²SCAN single point (11 atoms, 100 k-points): 6 s on 4 vCPUs (Intel Xeon Platinum 8488C).", "Our DFT code, HSE06 single point with band energies (11 atoms, 49 k-points, bands at 1 k-point): 10 s on 16 vCPUs (AMD EPYC).", "Our DFT code, r²SCAN single point with band energies (11 atoms, 144 k-points, bands at 4 k-points): 5 s on 4 vCPUs (Intel Xeon 6975P-C).", "Our DFT code, r²SCAN DFPT Γ-point phonons, permittivity and Born charges with their ground state (11 atoms, 100 k-points, further k-points of its own for the field's response): 15 s on 16 vCPUs (AMD EPYC).", "pydefect, finite-size charge corrections, 15 runs: 2 to 5 s each on 4 vCPUs, summing to 47 s.", "Its runs, timed or not, include those on the perfect crystal, and the semilocal search for the defect's structures."]}}